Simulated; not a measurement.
{"formula": "C18H15NO2", "space_group": "P-1", "property": "relaxed structure and formation energy", "method": {"name": "r²SCAN+rVV10", "program": "dft", "known_error": "On molecular and organic crystals with hydrogen in our tests, none with a Hubbard U, it put 14 formation energies 0.1 eV per atom below their measured enthalpies, and made volumes 5% too small, on average. Its competing phases and elements may have used any of our builds. Put on one zero, their energies agreed within 0.13 meV per atom in nine of ten, but about one magnetic run in fifty ended in another state."}, "notes": ["The hull is built from a list of measured and predicted phases of these elements, in the same method. Most of those were relaxed by a learned potential and then loosely by DFT, which in a few left the potential's cell as it was.", "The formation energy leaves out zero-point energy, which matters with so much hydrogen.", "The cohesive energy is relative to free atoms, and not to free molecules.", "An organic compound can lie far above the hull and still keep, since its bonds change only over high barriers.", "The groups are judged by their atoms' distances, and leave out bonds to metals.", "A label such as C1 counts that element's sites, in the structure's order.", "The formation energy is relative to graphite, H₂ molecules, O₂ molecules and N₂ molecules.", "Our list of phases has no other structure of this formula, so none was compared.", "In a crystal of molecules, the gap in r²SCAN+rVV10 was typically 35 to 45% narrower than by G₀W₀ in our tests."], "values": {"formation_energy_eV_per_atom": -0.1, "energy_above_hull_meV_per_atom": 191, "cohesive_energy_eV_per_atom": 5.22, "band_gap_eV": 3.17, "gap_is_direct": false, "least_direct_gap_eV": 3.2, "density_g_per_cm3": 1.42, "volume_Å3_per_atom": 9.03, "magnetic_order": "none", "covalent_groups_of_non_metals_per_formula_unit": {"C18H15NO2": 1}, "dimensions_of_bonding": 0, "is_polar": false, "nearest_neighbours_Å": {"C–H": 1.08, "C–O": 1.22, "C–C": 1.36, "C–N": 1.39}, "neighbours": {"C1, C2, C3, C6 and C14": "3 C at 1.36 to 1.50 Å", "C4, C5, C7, C9, C10, C12, C13, C15 and C17": "1 H at 1.08 to 1.09 Å and 2 C at 1.38 to 1.41 Å (C–C–C 119 to 122°)", "C8": "3 H at 1.09 Å and 1 C at 1.50 Å", "C11 and C16": "1 O at 1.22 to 1.23 Å, 1 N at 1.39 to 1.40 Å and 1 C at 1.48 to 1.49 Å", "C18": "3 H at 1.09 Å and 1 N at 1.47 Å", "H1, H2, H3, H4, H5, H6, H7, H8, H9, H10, H11, H12, H13, H14 and H15": "1 C at 1.08 to 1.09 Å", "O1 and O2": "1 C at 1.22 to 1.23 Å", "N": "3 C (1 at 1.39, 1 at 1.40 and 1 at 1.47 Å)"}, "lowest_mixture_of_other_formulas": [{"formula": "C", "share_of_atoms": 0.444}, {"formula": "CH4", "space_group": "I-43m", "share_of_atoms": 0.278, "formation_energy_eV_per_atom": -0.258, "structure_is_from": "the Materials Project"}, {"formula": "NH3·H2O", "space_group": "Pbca", "share_of_atoms": 0.194, "formation_energy_eV_per_atom": -0.675}, {"formula": "H2O", "space_group": "R-3", "share_of_atoms": 0.083, "formation_energy_eV_per_atom": -1.067, "structure_is_from": "the Materials Project"}], "energy_above_that_mixture_meV_per_atom": 191}, "structure": {"cell": {"a": 8.773, "b": 9.268, "c": 9.776, "alpha": 116.65, "beta": 105.46, "gamma": 98.73}, "sites": [["C", "2i", 0.0159, 0.1398, 0.236], ["C", "2i", 0.0616, 0.1435, 0.7879], ["C", "2i", 0.0615, 0.0107, 0.2467], ["C", "2i", 0.0804, 0.3039, 0.916], ["C", "2i", 0.0783, 0.445, 0.3375], ["C", "2i", 0.134, 0.3017, 0.2874], ["C", "2i", 0.1565, 0.1319, 0.6916], ["C", "2i", 0.1653, 0.8745, 0.8226], ["C", "2i", 0.193, 0.4488, 0.9483], ["C", "2i", 0.1767, 0.6037, 0.3851], ["C", "2i", 0.2337, 0.0059, 0.303], ["C", "2i", 0.2676, 0.2774, 0.723], ["C", "2i", 0.2871, 0.4368, 0.8517], ["C", "2i", 0.2948, 0.3241, 0.2825], ["C", "2i", 0.3365, 0.6251, 0.3834], ["C", "2i", 0.3768, 0.1923, 0.2221], ["C", "2i", 0.3923, 0.4856, 0.3305], ["C", "2i", 0.4688, 0.9593, 0.2215], ["H", "2i", 0.0083, 0.3155, 0.9928], ["H", "2i", 0.046, 0.5687, 0.6617], ["H", "2i", 0.1425, 0.0091, 0.5901], ["H", "2i", 0.1276, 0.7098, 0.4194], ["H", "2i", 0.1912, 0.8204, 0.9018], ["H", "2i", 0.2039, 0.8043, 0.7207], ["H", "2i", 0.2075, 0.5712, 0.0507], ["H", "2i", 0.2443, 1.0059, 0.8903], ["H", "2i", 0.3397, 0.2645, 0.646], ["H", "2i", 0.3748, 0.5502, 0.8769], ["H", "2i", 0.4134, 0.7488, 0.419], ["H", "2i", 0.4197, 0.8408, 0.2153], ["H", "2i", 0.4122, 0.9683, 0.6739], ["H", "2i", 0.4866, 0.9357, 0.1083], ["H", "2i", 0.4857, 0.5029, 0.676], ["O", "2i", 0.2712, 0.9376, 0.3831], ["O", "2i", 0.4836, 0.2131, 0.1676], ["N", "2i", 0.3484, 0.0535, 0.2429]], "relaxed_in": "r²SCAN+rVV10", "before_relaxation": {"source": "a measured one from the Crystallography Open Database", "space_group": "P-1", "cell": {"a": 8.839, "b": 9.213, "c": 10.065, "alpha": 115.14, "beta": 105.46, "gamma": 98.33}, "sites": [["C", "2i", 0.022, 0.1571, 0.2396], ["C", "2i", 0.0536, 0.129, 0.786], ["C", "2i", 0.0671, 0.0286, 0.2519], ["C", "2i", 0.0691, 0.2823, 0.9114], ["C", "2i", 0.0916, 0.4645, 0.3456], ["C", "2i", 0.1414, 0.3184, 0.2905], ["C", "2i", 0.1485, 0.1259, 0.6949], ["C", "2i", 0.1577, 0.8539, 0.8207], ["C", "2i", 0.1797, 0.4293, 0.9472], ["C", "2i", 0.193, 0.6208, 0.3937], ["C", "2i", 0.2398, 0.0245, 0.3099], ["C", "2i", 0.2578, 0.2734, 0.73], ["C", "2i", 0.2744, 0.4257, 0.8566], ["C", "2i", 0.2984, 0.3353, 0.2809], ["C", "2i", 0.3493, 0.6366, 0.3872], ["C", "2i", 0.3733, 0.198, 0.2146], ["C", "2i", 0.3996, 0.4946, 0.3297], ["C", "2i", 0.4663, 0.9637, 0.2212], ["H", "2i", 0.0033, 0.2863, 0.9731], ["H", "2i", 0.0153, 0.5445, 0.6502], ["H", "2i", 0.1386, 0.0226, 0.6085], ["H", "2i", 0.156, 0.7171, 0.431], ["H", "2i", 0.1751, 0.8036, 0.8899], ["H", "2i", 0.1902, 0.7933, 0.7314], ["H", "2i", 0.1905, 0.5326, 0.0341], ["H", "2i", 0.2242, 0.9719, 0.8801], ["H", "2i", 0.3216, 0.2701, 0.6669], ["H", "2i", 0.3497, 0.526, 0.8807], ["H", "2i", 0.4206, 0.7437, 0.4219], ["H", "2i", 0.4206, 0.8552, 0.2126], ["H", "2i", 0.4303, 0.9746, 0.6876], ["H", "2i", 0.4868, 0.9452, 0.125], ["H", "2i", 0.4945, 0.495, 0.6769], ["O", "2i", 0.28, 0.9657, 0.3969], ["O", "2i", 0.4698, 0.2128, 0.1511], ["N", "2i", 0.3483, 0.0619, 0.2414]]}}, "measured": ["Measured at 100 K: a = 8.839 Å, b = 9.213 Å, c = 10.065 Å, α = 115.14°, β = 105.46° and γ = 98.33° (Organometallics, 2013; COD 4081368). The relaxed volume is 4.9% smaller. In the measured cell, the relaxed fractional coordinates put every atom but H within 0.23 Å of its measured place, and every H within 0.32 Å. A measured place of H is often rough, above all where it was found with X-rays, which hardly see H and put it too near the atom that it is bonded to."], "notes_on_the_results": {"notes": ["DFT reaches this structure both by itself and after a learned potential has taken the relaxation's first steps. No distortion of lower symmetry was looked for, except any that an order of spins or orbitals brings, so the crystal may be unstable against one.", "The strongest bonds, judged by their lengths, form separate C₁₈H₁₅O₂N groups, and the shortest contact between those is H–H at 2.23 Å. Between atoms other than H it is C–O at 3.04 Å.", "No moments survive from a start with parallel spins.", "The band gap is indirect, from a point near k = (−0.17, 0.37, 0.21) to a point near k = (−0.28, 0.12, 0.23). At their nearest, the two edges' k-points lie 0.23 Å⁻¹ apart. The least direct gap lies at a point near k = (−0.08, 0.16, 0.2). Here k is in the reciprocal axes of the conventional cell."]}, "run_times": {"relaxation_and_ground_state": ["The learned potential PET-MAD, first guess at the structure, which DFT may not use (72 atoms): 47 s on 4 vCPUs (Intel Xeon).", "r²SCAN+rVV10 single point, 2 runs (72 atoms, 18 k-points, spin-polarised): 15 to 18 s each on 16 vCPUs (AMD EPYC).", "r²SCAN+rVV10 relaxation, 5 runs (72 atoms): from 11 s (18 k-points, 2 steps) to 49 s (18 k-points, 14 steps) on 16 vCPUs (AMD EPYC), summing to 2.6 min.", "r²SCAN+rVV10 single point with band energies, 3 runs (72 atoms, 18 k-points): from 12 s (bands at 15 k-points) to 24 s (bands at 84 k-points) on 16 vCPUs (AMD EPYC), summing to 58 s.", "Together these used 69 vCPU-minutes."]}}